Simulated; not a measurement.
{"material": "amorphous SiO₂/largely crystalline HfO₂ with an oxide layer of 50% Sr and 50% Y", "family": "dipole layers between amorphous silica and largely crystalline hafnia", "design": {"dopant": "Sr", "codopant": "Y", "share": 50}, "added_cations_1e14_per_cm2": {"Sr": 3.63, "Y": 3.63}, "method": "Learned potentials made this structure. NEP89 quenched the two films, and PET-MAD relaxed them, and then, with every mass set to 25 u, melted the middle of the stack at 5000 K, held it at 3200 K for 4.5 ps, cooled it to 1400 K in 9 ps and then to 100 K, and relaxed it. r²SCAN at 500 eV (PAW, Γ point, dipole correction) then relaxed it for up to 12 steps, towards 0.12 eV/Å. Atoms tagged 0 stayed where the potentials put them, and those tagged 2 moved as one body. The undoped stacks' and crystalline oxides' values were calculated beforehand in the DFT code, with the same PAW files. A threshold shift is the vacuum step of a blank, which is the same stack with a layer of HfO₂, less this stack's.", "check_against_measurements": "This method missed its check: for six elements, differences between mean shifts were 0.32 V off, where 0.25 was allowed and predicting no change gives 0.44. That supports a large change's direction, and not its size. The other quantities are unchecked. Measured with Sr alone, in other stacks: the most negative of five caps of unknown dose (Kirsch et al., Applied Physics Letters, 2008), whose shifts were 0.25 to 0.6 V in size (Sivasubramani et al., VLSI Symposium 2007). Measured with Y alone, in other stacks: −0.14 V for 0.1 nm of its oxide, and −0.22 V for 0.7 nm (Zheng et al., IEEE Transactions on Electron Devices, 2022).", "limits": "There is no silicon channel, gate metal or fixed charge, and the layer was put at the interface by hand. The potentials have no explicit long-range electrostatics. PET-MAD's energies favour large dipoles more than r²SCAN's do, so it probably exaggerates differences between layers. The slab's free faces can set its gap. The melt's height is fixed by an assumed volume for each oxide, which the added thickness mostly repeats.", "note": "This is one small glass. Its step scatters from glass to glass by 0.6 to 1.2 V, depending on the layer, so only the mean of many is a prediction. A state's shares are as the DFT code divides it among the atoms, and another division would give other shares.", "zero_of_the_shifts": "The blank only adds HfO₂ to HfO₂, which should shift nothing, yet its vacuum step lies 0.26 ± 0.05 V from that of the stack with no layer, for an unknown cause. So the zero of these shifts is unsure by about that much, and those from the blank were mostly more negative than the measured ones.", "threshold_shift_of_all_cells_V": {"mean": -0.611, "standard_error": 0.078, "cells": 128, "mean_from_the_stack_with_no_layer": -0.346}, "r2SCAN": {"vacuum_step_hafnia_less_silica_eV": -1.699, "slab_gap_eV": 4.002, "highest_filled_state_shares": {"O": 0.93, "Si": 0.05, "Hf": 0.0, "Y": 0.0, "Sr": 0.02}, "lowest_empty_state_shares": {"O": 0.39, "Si": 0.0, "Hf": 0.61, "Y": 0.0, "Sr": 0.0}, "threshold_shift_V": 0.361, "largest_force_left_eV_per_angstrom": 0.093, "dopants": {"Sr": {"effective_coordination_number": 5.11, "oxygen_bond_angstrom": 2.522, "share_of_its_oxygens_on_Si": 0.57, "share_of_its_oxygens_on_Hf": 0.52}, "Y": {"effective_coordination_number": 5.41, "oxygen_bond_angstrom": 2.273, "share_of_its_oxygens_on_Si": 0.35, "share_of_its_oxygens_on_Hf": 0.65}}, "Si_O_Si_bridges": 43, "oxygens_on_one_Si": 11, "O_O_bonds": 0}, "structure_from_the_learned_potentials": {"cell_angstrom": [10.5, 10.5, 30.0], "elements": "O Si O O O O Si O O O Si O O O Si O O Si O Si O Si O O O Si O Si Si O Si Si O O O O Si O O O O O Si O O O O O Si Si Si Si O O O O O O O O Si O O Si Si Si O O Si O Si O Hf O O O Hf Hf Hf O O O Hf Hf O O O Hf Hf O O Hf O O O O Hf O O Hf Hf Hf O O O O O O Hf O Hf O O O O O Hf O Hf Hf O Hf O Hf O O O O O O Hf O Hf O O O O O Hf Hf O O O O O O O O O Y Y O Sr Sr O O Y O Sr O Sr Y", "tags": "101011110110010110111010100010111101110000100001001010100100000101101100222222211122122112121111122112221122211121212121212121212211221212111211111111111111111111", "positions_angstrom": [[7.292, 9.206, 13.611], [9.276, 6.598, 9.175], [2.437, 9.776, 11.611], [2.996, 5.014, 5.458], [5.746, 2.793, 10.73], [9.633, 10.056, 14.196], [2.406, 6.832, 14.083], [8.839, 7.749, 15.132], [1.563, 6.036, 7.189], [8.538, 6.283, 10.561], [3.333, 9.415, 12.912], [9.256, 2.443, 7.742], [2.486, 1.594, 9.182], [4.957, 9.468, 12.606], [8.118, 1.306, 7.631], [8.347, 2.691, 11.23], [6.868, 6.568, 12.692], [5.619, 5.34, 8.729], [3.909, 1.216, 11.292], [2.755, 0.425, 10.427], [9.602, 2.675, 13.686], [3.418, 9.474, 7.712], [4.128, 4.464, 15.315], [8.483, 7.932, 8.656], [6.042, 0.76, 14.373], [4.455, 5.193, 6.161], [5.246, 6.572, 5.798], [1.819, 4.564, 6.525], [6.264, 10.395, 13.054], [4.248, 5.209, 7.819], [4.216, 2.815, 11.325], [1.361, 2.888, 10.369], [3.021, 7.817, 12.961], [0.362, 3.532, 11.547], [0.328, 7.123, 9.121], [9.245, 7.714, 12.571], [8.86, 8.73, 13.776], [2.875, 3.532, 10.687], [0.644, 3.569, 9.029], [4.739, 2.2, 7.875], [10.146, 8.079, 6.747], [4.772, 8.794, 7.136], [10.193, 6.958, 15.644], [6.522, 4.073, 8.21], [7.016, 1.912, 6.597], [3.622, 9.763, 9.315], [6.17, 6.789, 8.257], [6.848, 0.55, 11.66], [5.922, 2.996, 7.119], [5.887, 7.631, 6.883], [7.071, 1.841, 10.627], [8.675, 8.676, 7.231], [2.945, 10.212, 14.249], [8.685, 10.321, 7.28], [1.272, 1.302, 10.967], [0.257, 4.085, 6.422], [2.465, 3.141, 7.046], [0.82, 6.934, 14.444], [2.119, 8.528, 7.565], [7.323, 1.287, 9.046], [10.026, 3.853, 7.876], [3.101, 0.407, 6.979], [5.366, 3.873, 5.859], [8.361, 6.356, 12.179], [0.922, 7.451, 7.628], [9.41, 3.437, 12.266], [8.96, 4.947, 12.729], [9.201, 5.213, 8.276], [3.288, 4.006, 13.997], [5.305, 5.46, 10.259], [3.167, 1.871, 7.727], [7.318, 8.254, 6.393], [9.793, 2.346, 23.013], [8.438, 9.35, 24.473], [3.187, 5.846, 24.483], [8.438, 5.845, 24.474], [9.806, 5.845, 23.006], [7.136, 4.093, 24.112], [9.805, 9.347, 23.004], [9.224, 5.863, 20.743], [5.719, 9.398, 16.696], [2.183, 1.997, 19.655], [1.891, 7.595, 24.113], [7.143, 7.596, 24.104], [1.231, 4.34, 19.783], [8.379, 0.61, 22.523], [5.988, 2.348, 24.541], [0.343, 2.529, 19.082], [8.29, 7.771, 20.421], [3.129, 4.088, 22.532], [0.882, 2.846, 17.126], [1.883, 0.598, 24.12], [9.709, 2.328, 20.864], [10.117, 0.579, 18.85], [7.13, 9.525, 20.535], [4.547, 0.31, 18.753], [2.486, 7.419, 17.239], [0.735, 2.346, 24.542], [5.658, 4.093, 22.728], [2.805, 3.635, 16.718], [5.424, 5.855, 18.77], [4.553, 5.846, 23.01], [0.41, 4.093, 22.73], [5.998, 5.851, 24.533], [3.952, 2.045, 16.777], [6.664, 7.433, 19.217], [3.142, 7.598, 22.528], [5.657, 0.6, 22.728], [4.541, 2.347, 23.019], [1.946, 9.592, 20.324], [3.42, 0.585, 20.366], [3.973, 5.867, 20.753], [5.999, 9.344, 24.534], [9.28, 3.886, 18.67], [5.668, 7.598, 22.716], [8.016, 2.13, 16.323], [7.136, 0.599, 24.111], [3.966, 4.214, 18.54], [4.553, 9.348, 23.012], [0.497, 9.224, 18.933], [3.179, 2.349, 24.501], [3.104, 7.773, 20.441], [8.38, 4.087, 22.524], [8.227, 3.926, 20.427], [0.746, 5.849, 24.537], [1.538, 7.308, 19.258], [3.187, 9.349, 24.484], [4.447, 9.246, 20.857], [0.409, 0.6, 22.729], [3.128, 0.61, 22.533], [5.952, 9.37, 18.768], [7.256, 2.174, 20.074], [1.885, 4.093, 24.119], [8.43, 2.348, 24.492], [6.13, 5.378, 17.091], [0.42, 7.597, 22.72], [1.94, 5.506, 17.206], [8.393, 7.598, 22.519], [8.389, 0.562, 20.18], [3.102, 3.929, 20.334], [9.694, 9.335, 20.846], [0.745, 9.343, 24.535], [4.321, 2.365, 20.938], [7.486, 0.069, 18.26], [2.11, 3.11, 14.689], [4.093, 7.584, 18.568], [4.23, 3.316, 12.879], [6.541, 4.72, 19.891], [9.451, 7.848, 18.829], [7.572, 0.118, 15.892], [9.626, 3.355, 15.788], [2.69, 5.4, 13.413], [5.571, 7.613, 10.88], [6.116, 2.691, 17.927], [3.31, 7.254, 15.404], [2.132, 9.469, 17.533], [10.478, 5.811, 18.532], [0.431, 7.729, 16.867], [5.841, 6.384, 15.003], [9.712, 5.521, 16.207], [0.942, 1.038, 13.378], [3.805, 0.012, 16.356]]}, "structure_after_r2SCAN": {"cell_angstrom": [10.5, 10.5, 30.0], "elements": "O Si O O O O Si O O O Si O O O Si O O Si O Si O Si O O O Si O Si Si O Si Si O O O O Si O O O O O Si O O O O O Si Si Si Si O O O O O O O O Si O O Si Si Si O O Si O Si O Hf O O O Hf Hf Hf O O O Hf Hf O O O Hf Hf O O Hf O O O O Hf O O Hf Hf Hf O O O O O O Hf O Hf O O O O O Hf O Hf Hf O Hf O Hf O O O O O O Hf O Hf O O O O O Hf Hf O O O O O O O O O Y Y O Sr Sr O O Y O Sr O Sr Y", "tags": "101011110110010110111010100010111101110000100001001010100100000101101100222222211122122112121111122112221122211121212121212121212211221212111211111111111111111111", "positions_angstrom": [[7.491, 9.147, 13.413], [9.276, 6.598, 9.175], [2.447, 9.784, 11.57], [2.996, 5.014, 5.458], [5.82, 2.775, 10.557], [9.799, 9.914, 14.125], [2.576, 6.665, 13.757], [9.061, 7.603, 14.96], [1.563, 6.036, 7.189], [8.494, 6.217, 10.512], [3.418, 9.256, 12.743], [9.256, 2.443, 7.742], [2.486, 1.594, 9.182], [5.05, 9.369, 12.455], [8.118, 1.306, 7.631], [8.424, 2.667, 11.192], [6.964, 6.558, 12.659], [5.619, 5.34, 8.729], [3.98, 1.201, 11.225], [2.778, 0.433, 10.41], [9.699, 2.576, 13.626], [3.418, 9.474, 7.712], [4.334, 4.334, 15.138], [8.483, 7.932, 8.656], [6.022, 0.406, 14.431], [4.455, 5.193, 6.161], [5.246, 6.572, 5.798], [1.819, 4.564, 6.525], [6.335, 10.275, 12.993], [4.248, 5.209, 7.819], [4.323, 2.796, 11.19], [1.407, 2.9, 10.36], [3.137, 7.657, 12.613], [0.424, 3.583, 11.516], [0.328, 7.123, 9.121], [9.399, 7.606, 12.407], [9.044, 8.609, 13.615], [2.943, 3.521, 10.65], [0.644, 3.569, 9.029], [4.739, 2.2, 7.875], [10.146, 8.079, 6.747], [4.772, 8.794, 7.136], [10.437, 6.787, 15.412], [6.522, 4.073, 8.21], [7.016, 1.912, 6.597], [3.622, 9.763, 9.315], [6.17, 6.789, 8.257], [6.888, 0.597, 11.693], [5.922, 2.996, 7.119], [5.887, 7.631, 6.883], [7.134, 1.841, 10.609], [8.675, 8.676, 7.231], [3.043, 9.93, 14.138], [8.685, 10.321, 7.28], [1.318, 1.327, 10.99], [0.257, 4.085, 6.422], [2.465, 3.141, 7.046], [0.999, 6.771, 14.153], [2.119, 8.528, 7.565], [7.323, 1.287, 9.046], [10.026, 3.853, 7.876], [3.101, 0.407, 6.979], [5.366, 3.873, 5.859], [8.434, 6.275, 12.13], [0.922, 7.451, 7.628], [9.494, 3.383, 12.239], [8.993, 4.876, 12.712], [9.201, 5.213, 8.276], [3.551, 3.9, 13.786], [5.311, 5.442, 10.257], [3.167, 1.871, 7.727], [7.318, 8.254, 6.393], [10.226, 1.863, 22.606], [8.871, 8.867, 24.067], [3.621, 5.363, 24.076], [8.871, 5.363, 24.068], [10.239, 5.362, 22.599], [7.57, 3.61, 23.705], [10.239, 8.864, 22.598], [9.631, 5.377, 20.355], [6.071, 8.809, 16.422], [2.56, 1.53, 19.225], [2.324, 7.113, 23.706], [7.576, 7.114, 23.698], [1.598, 3.854, 19.4], [8.813, 0.127, 22.116], [6.421, 1.865, 24.134], [0.716, 2.06, 18.674], [8.673, 7.289, 20.044], [3.563, 3.606, 22.125], [1.084, 2.483, 16.716], [2.316, 0.115, 23.713], [10.116, 1.864, 20.46], [10.49, 0.119, 18.455], [7.54, 9.033, 20.216], [4.991, -0.08, 18.379], [2.832, 7.056, 16.905], [1.169, 1.863, 24.136], [6.092, 3.611, 22.321], [3.03, 3.284, 16.39], [5.815, 5.37, 18.418], [4.987, 5.364, 22.604], [0.843, 3.611, 22.323], [6.431, 5.368, 24.126], [4.138, 1.684, 16.496], [7.027, 6.941, 18.912], [3.575, 7.115, 22.122], [6.091, 0.117, 22.322], [4.975, 1.865, 22.613], [2.347, 9.122, 20.001], [3.783, 0.118, 19.948], [4.372, 5.392, 20.393], [6.432, 8.862, 24.128], [9.618, 3.439, 18.26], [6.102, 7.115, 22.31], [8.124, 1.755, 16.187], [7.57, 0.116, 23.705], [4.29, 3.84, 18.173], [4.986, 8.865, 22.606], [0.875, 8.774, 18.578], [3.612, 1.866, 24.094], [3.494, 7.308, 20.056], [8.814, 3.604, 22.117], [8.604, 3.443, 20.038], [1.18, 5.367, 24.13], [1.9, 6.87, 18.931], [3.62, 8.866, 24.078], [4.871, 8.777, 20.417], [0.843, 0.118, 22.322], [3.562, 0.127, 22.127], [6.296, 8.862, 18.482], [7.652, 1.676, 19.77], [2.318, 3.61, 23.712], [8.863, 1.865, 24.085], [6.598, 4.932, 16.771], [0.854, 7.114, 22.313], [2.191, 5.172, 16.864], [8.826, 7.116, 22.112], [8.788, 0.073, 19.818], [3.465, 3.468, 19.957], [10.112, 8.861, 20.459], [1.179, 8.861, 24.129], [4.705, 1.896, 20.514], [7.851, -0.448, 17.963], [2.434, 2.883, 14.383], [4.475, 7.084, 18.194], [4.566, 3.284, 12.713], [6.893, 4.196, 19.543], [9.808, 7.392, 18.463], [7.86, -0.254, 15.727], [9.592, 3.173, 15.755], [2.854, 5.215, 13.157], [5.734, 7.584, 10.796], [6.264, 2.175, 17.772], [3.545, 7.065, 15.038], [2.604, 9.076, 17.311], [10.844, 5.384, 18.224], [0.804, 7.555, 16.56], [6.097, 6.312, 14.919], [9.97, 5.361, 16.0], [1.115, 0.946, 13.404], [4.223, -0.346, 16.026]]}, "run_times": ["melt and quench of 2 cells with the learned potential PET-MAD, 64 runs (162 atoms): 1,998 to 7,492 s each on 4 vCPUs (AMD EPYC, Intel Xeon).", "r²SCAN relaxation, 128 runs (162 atoms): 122 to 1,138 s each on 16 vCPUs (AMD EPYC, Intel Xeon).", "HSE06 single point, 4 runs (162 atoms): 464 to 1,174 s each on 16 vCPUs (AMD EPYC, Intel Xeon)."]}